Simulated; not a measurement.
{"formula": "MnNi3", "space_group": "Pm-3m", "property": "pair of antisites", "of": {"defect": "Mn and Ni on each other's sites", "charge": 0}, "method": {"name": "r²SCAN supercell, relaxed in a fixed cell", "program": "dft", "known_error": "It wasn't checked against measurement; in seven tests a larger cell changed it by up to 0.34 eV, and may change it by more where the two atoms aren't neighbours or leave their sites."}, "notes": ["Those differ slightly, which adds to the error of any difference between the runs, and can by itself fail a check.", "Two nearby atoms of unlike elements, from among Mn and Ni, were exchanged in a ferromagnetic supercell of 64 atoms that repeats every 10.0 Å, and all atoms were relaxed in the fixed cell.", "The remaining notes are on the crystal's structure and ground state.", "r²SCAN can give a metal moments that are too large, or that the real one lacks, and can choose the wrong order."], "values": {"energy_to_exchange_two_nearby_atoms_eV": 1.05}, "structure": {"cell": {"a": 3.549}, "sites": [["Mn", "1a", 0, 0, 0], ["Ni", "3c", 0, 0.5, 0.5]], "relaxed_in": "r²SCAN", "starting_structure": "a measured one from the Crystallography Open Database"}, "ground_state": {"method": "r²SCAN", "program": "dft", "energy_above_hull_meV_per_atom": 0, "magnetic_order": "ferromagnetic"}, "notes_on_the_results": {"notes": ["The pair is Mn–Ni (2.51 Å), whose exchange takes 1.05 eV.", "The mean distance to the atoms that were nearest to each site goes from 2.51 to 2.48 Å with Ni on Mn's site (11 Ni and 1 Mn) and from 2.51 to 2.53 Å with Mn on Ni's site (9 Ni and 3 Mn).", "The exchanged atoms' moments: Ni +0.8 μB, against +0.7 on its own site; Mn −3.6 μB, against +3.5 on its own site. Each is counted in a sphere whose size follows the atom's shortest bond, so part of a change can come from that. It changes the crystal's net moment by −7.57 μB.", "A learned potential (PET-OMat) gave DFT its first guess, and found no other low minimum by pushing the atoms around this pair, leaving aside any in which it goes back."]}, "run_times": {"this_property": ["The learned potential PET-OMat, relaxations of a supercell with an antisite pair (64 atoms, 1 defect position): 20 s on 16 vCPUs (Intel Xeon).", "r²SCAN relaxation in a fixed cell, 3 runs (64 atoms, 3×3×3 k-mesh, spin-polarised, 4 steps): 2.2 to 2.8 min each on 16 vCPUs (AMD EPYC), summing to 7.5 min.", "r²SCAN single point (64 atoms, 3×3×3 k-mesh, spin-polarised): 9.3 min on 16 vCPUs (AMD EPYC).", "r²SCAN single point, 2 runs (64 atoms, spin-polarised): 3.2 min (3×3×3 k-mesh) and 7.8 min (6×6×6 k-mesh) on 16 vCPUs (AMD EPYC).", "r²SCAN single point, 2 runs (4 atoms, spin-polarised): 6 s (432 k-points) and 11 s (3,456 k-points) on 4 vCPUs (AMD EPYC).", "Together these used 7.5 vCPU-hours.", "Its runs, timed or not, include those on the perfect crystal."]}}